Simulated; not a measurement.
{"formula": "MgPd2Al2", "space_group": "P4/mbm", "property": "Bader charges", "method": {"name": "r²SCAN, with Bader's analysis of the density", "program": "our DFT code", "known_error": "In our tests on over 100 crystals, our DFT code's and VASP's mean charges of an element differed by 0.01 e in the median, and by about 0.3 e at most, in perchlorates, where our DFT code's match a calculation with all the electrons."}, "notes": ["A Bader charge is not an oxidation state: in a salt it's usually smaller, and in an alloy it also counts how the atoms share the space.", "Our own script averages the atoms' charges, and gives any maximum of the density on a bond between two like atoms of a non-metal or metalloid to those atoms.", "Electrons between the atoms, as in an electride, count as an atom's unless the density has a maximum there."], "structure": {"cell": {"a": 7.223, "c": 3.012}, "sites": [["Mg", "2a", 0, 0, 0], ["Pd", "4g", 0.1479, 0.6479, 0], ["Al", "4h", 0.3533, 0.8533, 0.5]], "relaxed_in": "r²SCAN", "starting_structure": "a calculated one from the Alexandria database"}, "values": {"mean_charges_e": {"Mg": 1.54, "Pd": -2.35, "Al": 1.58}, "mean_basin_volumes_Å3": {"Mg": 6.5, "Pd": 27.2, "Al": 8.8}}, "ground_state": {"method": "r²SCAN", "program": "our DFT code", "energy_above_hull_meV_per_atom": 35, "magnetic_order": "none"}, "run_times": {"this_property": ["Our DFT code, r²SCAN single point with Bader charges (10 atoms, 550 k-points): 26 s on 4 vCPUs (AMD EPYC)."]}}